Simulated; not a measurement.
{"formula": "AcZn2PN4", "space_group": "I-42m", "property": "spin–orbit splittings at the band edges", "method": {"name": "r²SCAN with spin–orbit coupling", "program": "dft", "known_error": "In our tests on 11 semiconductors with no atom heavier than tellurium, r²SCAN's split-off energies were typically 5% under the measured ones (in Carrier and Wei, arXiv:cond-mat/0403409), while its gaps are usually too narrow, and its spin splittings have had only one test against measurement (Sakano et al., arXiv:1205.3005)."}, "notes": ["The bands, and so the gap, were made self-consistent with spin–orbit coupling, with no atom moved.", "Coordinates of k are in the reciprocal axes of the conventional cell.", "The remaining notes are on the crystal's structure and ground state.", "The gap in r²SCAN is typically 20 to 30% too narrow, by our tests."], "values": {"r²SCAN_gap_without_the_coupling_eV": 1.84, "r²SCAN_gap_with_the_coupling_eV": 1.84, "valence_top_at": "near k = (0.49, 0.49, 0)", "conduction_bottom_at": "Γ", "valence_spin_splitting_meV": 1, "valence_spin_splitting_coefficient_α_eV_Å": "under 0.05", "conduction_spin_splitting_meV": 0, "conduction_spin_splitting_coefficient_α_eV_Å": "under 0.05"}, "structure": {"cell": {"a": 5.306, "c": 7.093}, "sites": [["Zn", "4d", 0, 0.5, 0.25], ["Ac", "2a", 0, 0, 0], ["P", "2b", 0, 0, 0.5], ["N", "8i", 0.1811, 0.1811, 0.3646]], "relaxed_in": "r²SCAN", "starting_structure": "a calculated one from the Alexandria database"}, "ground_state": {"method": "r²SCAN", "program": "dft", "energy_above_hull_meV_per_atom": 0, "magnetic_order": "none"}, "notes_on_the_results": {"notes": ["Without the coupling, neither edge is a threefold level that lies clear of the other bands, so no split-off energy is given.", "Spins at the valence edge: the band's two branches lie within 1 meV of each other. Near the zone-boundary point k = (0.5, 0.5, 0) they have no splitting that is linear in k, or one with a coefficient under 0.05 eV Å. The fit gives about 0.034, which is too small to be resolved here.", "Spins at the conduction edge: the band's two branches lie within 1 meV of each other. Near Γ they have no splitting that is linear in k, or one with a coefficient under 0.05 eV Å."]}, "run_times": {"this_property": ["r²SCAN+SOC single point with band energies (8 atoms, 5×5×5 k-mesh, with a search for the band edges over many further k-points): 30 s on 16 vCPUs (AMD EPYC)."]}}